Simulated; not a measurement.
{"formula": "Na3NdAc2Se6", "space_group": "C2/m", "property": "refractive index and optical absorption", "method": {"name": "r²SCAN+rVV10 by independent particles, moved to HSE06's gap, without excitons, local fields, phonons or spin–orbit coupling", "program": "our DFT code", "known_error": "We have no test with 4f electrons held in the core, and in our tests on 54 other crystals with direct gaps over 1.2 eV, it missed the refractive index measured below the gap by 3% on average."}, "notes": ["The 4f electrons of Nd are held in the core, so every transition from or to them is missing, and the real crystal can absorb light below these onsets.", "The onsets share the error of HSE06's gap. In our tests on six semiconductors with 4f electrons in the core, HSE06's gap was narrower than the measured one, mostly an edge of absorption, by 0.35 eV on average and by up to 0.6.", "Coordinates of k are in the reciprocal axes of the conventional cell.", "The remaining notes are on the crystal's structure and ground state.", "Nd is calculated as trivalent, with its 4f electrons held in the core, so their moment and levels are left out. Its PAW file is pslibrary's, regenerated with an added f projector that was set by agreement with VASP.", "The gap in r²SCAN+rVV10 is usually too narrow, but the 4f levels that are left out, above all Pr's and Tb's, can really lie inside a wide gap, and make the real one narrower still.", "The ground state's values with spin–orbit coupling are our DFT code's without it, plus the changes that VASP finds in r²SCAN, since our DFT code can't add it with our PAW files that hold 4f electrons in the core."], "caution": "Some of these results are doubtful; see the notes after them.", "values": {"refractive_index_at_long_wavelengths": 2.31, "electronic_permittivity": 5.35, "refractive_index_at_589_nm": 2.46, "refractive_index_at_589_nm_by_polarisation": {"at 36° from c": 2.37, "along b": 2.51, "at 47° from a": 2.51}, "birefringence_at_long_wavelengths": 0.111, "birefringence_at_589_nm": 0.138, "abbe_number": 11, "onset_of_direct_absorption_at_1_per_μm_eV": 3.38, "onset_above_band_gap_eV": 0.53, "onset_of_direct_absorption_at_10_per_μm_eV": 3.48, "direct_absorption_at_589_nm_per_μm": 0, "efficiency_of_an_ideal_solar_cell_0.5_μm_thick_by_direct_absorption_percent": 1.9}, "structure": {"cell": {"a": 18.757, "b": 4.405, "c": 8.57, "beta": 100.69}, "sites": [["Na", "2a", 0, 0, 0], ["Na", "4i", 0.3352, 0, 0.6683], ["Nd", "2c", 0, 0, 0.5], ["Ac", "4i", 0.3345, 0, 0.1721], ["Se", "4i", 0.1616, 0, 0.575], ["Se", "4i", 0.1662, 0, 0.0824], ["Se", "4i", 0.5011, 0, 0.2634]], "relaxed_in": "r²SCAN+rVV10", "starting_structure": "a calculated one from the Alexandria database"}, "ground_state": {"method": "r²SCAN+rVV10", "program": "our DFT code", "energy_above_hull_meV_per_atom": 7, "magnetic_order_without_4f_moments": "none"}, "notes_on_the_results": {"notes": ["Every transition is moved up by 0.44 eV, which makes the least direct gap 2.99 eV, as in HSE06. The band gap in HSE06 is 2.85 eV, and without phonons nothing is absorbed between the two.", "The transition across r²SCAN+rVV10's least direct gap, at a point near k = (0.5, 0, 0.08), is weak: its Kane energy 2|p|²/m is 0.02 eV, as a mean over polarisations. The first transition at that point whose mean Kane energy is 1 eV or more lies 0.55 eV higher.", "Direct absorption that is under 1 per μm, but can still matter in a thick piece, begins at the least direct gap of 2.99 eV.", "The polarisations' onsets lie close together: their spread, from where one reaches 1 per μm to where all do, is 0.04 eV.", "Up to 10 eV, the mean ε₂, smoothed by 0.1 eV, has peaks of 6.3 at 4.1 eV and 9.0 at 6.7 eV.", "Sunlight (AM1.5G) offers 2.7 mA/cm² above the band gap of 2.85 eV, of which a film 500 nm thick on a mirror, with no reflection at its front, absorbs 0.8 by direct transitions. With only the radiative loss of a perfect absorber with that gap, a film's efficiency would be 1.9%.", "Spin–orbit coupling, which is left out, narrows the least direct gap by an estimated 0.08 eV, and may move the onsets by as much."]}, "run_times": {"this_property": ["Our DFT code, HSE06 single point with band energies (12 atoms, 30 k-points, bands at 8 k-points): 5.8 min on 32 vCPUs (Intel Xeon).", "Our DFT code, r²SCAN+rVV10 single point with independent-particle optics, 2 runs (12 atoms, 60 k-points): 1.7 min (1 k-point for the optics, 56 empty bands) and 45 min (91 empty bands, k·p interpolation between the k-points) on 4 vCPUs (Intel Xeon).", "Together these used 6.2 vCPU-hours."]}}